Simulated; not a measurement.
{"formula": "Nb6SnSb", "space_group": "Pm-3", "property": "optical response and colour of a metal", "method": {"name": "r²SCAN", "program": "dft", "known_error": "In our tests on 21 metals, its reflectance near 633 nm missed the measured one by 4 percentage points in the median, but by 19 to 28 in copper, TiN and AuAl₂, and in an earlier test by 38 in VN."}, "notes": ["The spectrum is that of independent particles, without local fields or spin–orbit coupling. The free electrons' damping isn't calculated, but taken as 0.1 eV. The transitions between bands are smeared by 0.1 eV, and their lifetimes, which would smooth peaks and dips, are left out.", "A reflectance is a flat surface's at normal incidence, and the colour is that of its mirror reflection in daylight. They and ε are means over polarisations. The film is free-standing and has that mean ε, and the sunlight is AM1.5G. The sphere is far smaller than the wavelength, and a value for a range is a mean over photon energy.", "The lowest plasmon is taken as the first energy at which ε₁ rises through zero with an ε₂ under 2, or under 5 if that zero is sharp. The strongest peak of energy loss can lie far higher. Over 8 eV ε₁ often grazes zero, so the plasmon can be many eV wide, and another zero could have counted. Its energy hasn't been tested against measurement."], "values": {"unscreened_plasma_energy_of_free_electrons_eV": 3.06, "lowest_plasmon_eV": 20.29, "interband_onset_eV": null, "reflectance_percent": {"450 nm": 54, "550 nm": 55, "633 nm": 56, "650 nm": 57}, "permittivity_at_633_nm": {"ε1": 2.5, "ε2": 26}, "interband_ε2": {"0.5 eV": 78, "0.75 eV": 51, "1 eV": 39, "1.25 eV": 40, "1.5 eV": 38, "2 eV": 26, "3 eV": 22, "5 eV": 9.0}, "colour_CIELAB": {"L*": 79, "a*": 0, "b*": 1, "C*": 1}, "sunlight_absorbed_by_an_opaque_piece_percent": 40, "daylight_through_a_10_nm_film_percent": 17, "absorption_of_a_small_sphere_in_water_um2_per_um3": {"400 to 700 nm": 11, "700 to 1350 nm": 3.8}, "mean_interband_ε2_from_800_to_2500_nm": 46}, "structure": {"cell": {"a": 5.293}, "sites": [["Nb", "6f", 0.253, 0, 0.5], ["Sn", "1a", 0, 0, 0], ["Sb", "1b", 0.5, 0.5, 0.5]], "relaxed_in": "r²SCAN", "starting_structure": "a calculated one, made by putting other elements into a structure from the Materials Project or the Crystallography Open Database and relaxing it with the learned potential PET-OMat"}, "ground_state": {"method": "r²SCAN", "program": "dft", "energy_above_hull_meV_per_atom": 0, "magnetic_order": "none"}, "notes_on_the_results": {"notes": ["The mean ε₁ first rises through zero at 0.86 eV, but with an ε₂ of 46 that is too damped to count as a plasmon. The lowest zero that is sharp, or has little loss, is the plasmon at 20.29 eV.", "The mean ε₂ of the transitions between bands is already over 1 at 0.3 eV, the lowest energy that is looked at, so no onset is given. A clear window, in which it stays under 1 just above the plasmon, is looked for only where the plasmon lies under 5 eV.", "The absorption of a small sphere of it in water has no strong, clear peak between 0.5 and 5 eV, but rises to 59 μm² per μm³ by 5 eV. The sphere's plasmon needs ε₁ near −3.5 and a small ε₂."]}, "run_times": {"this_property": ["r²SCAN single point with independent-particle optics (8 atoms, 432 k-points, 74 empty bands): 8.1 min on 4 vCPUs (AMD EPYC)."]}}